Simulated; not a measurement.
{"formula": "Y3CSb", "space_group": "Cmcm", "property": "phonon-limited electrical resistivity", "method": {"name": "An attempt at harmonic phonons and their coupling to the electrons by linear response in r²SCAN, without spin–orbit coupling, and then at the Boltzmann equation, whose result our own script scales to the converged plasma energy", "program": "dft", "known_error": "In our tests it gave 0.35 to 1.6 times the measured resistivities of 37 compounds, and typically 0.85 times."}, "notes": ["The remaining notes are on the crystal's structure and ground state.", "r²SCAN can give a metal moments that are too large, or that the real one lacks, and can choose the wrong order."], "caution": "Some of these results are doubtful; see the notes after them.", "structure": {"cell": {"a": 3.887, "b": 12.644, "c": 9.631}, "sites": [["Y", "4c", 0, 0.052, 0.25], ["Y", "8f", 0, 0.3765, 0.0494], ["C", "4a", 0, 0, 0], ["Sb", "4c", 0, 0.7474, 0.25]], "relaxed_in": "r²SCAN", "starting_structure": "a calculated one from the Open Quantum Materials Database"}, "values": {"resistivity_300K_microohm_cm": null}, "ground_state": {"method": "r²SCAN", "program": "dft", "energy_above_hull_meV_per_atom": 0, "magnetic_order": "antiferromagnetic"}, "notes_on_the_results": {"notes": ["No value is given. The ground state has moments, which a run in PBEsol didn't keep, and this calculation is of the crystal without them.", "Its Fermi surface has features that are too fine for the mesh. There were 2 runs, in which the phonons' mesh, the k-points and the Fermi surface's mesh stood for supercells of the following widths. At 12, 35 and 94 Å, the Fermi surface wasn't well resolved, and λ was 0.85. At 12, 35 and 141 Å, the same happened. No larger mesh was tried, by our limits on a calculation's memory and time. The run's numbers follow all the same. They may be far off.", "The DFT code relaxed the crystal again in r²SCAN, where its volume is 0.5% larger. Linear response gave its harmonic phonons and their coupling to the electrons, on a mesh that stands for a supercell 12 Å wide. The electrons' smearing of 0.4 eV, with which the phonons were calculated, can hide a weak charge-density wave. For the sums over the Fermi surface, the phonons and their coupling were interpolated onto a much denser mesh.", "By the Boltzmann equation, phonons give a perfect crystal 296 μΩ cm at 300 K, as the inverse of its mean conductivity. It is 294 along a, 194 along b and 635 along c.", "Carriers, in r²SCAN: a plasma energy of 1.56 eV, 1.08 states per eV per atom at the Fermi level, and a root mean square speed of 0.14 × 10⁶ m/s. The plasma energy is a root mean square over directions. It is 1.55 along a, 1.96 along b and 1.02 along c. The density of states is averaged over much less than 0.1 eV, and a mean over that range differs from it.", "Scattering: λ = 0.85, and λ_tr = 1.17 with each collision counted by how much it turns the current. Half of λ_tr comes from phonons under 12.9 meV. The lifetime, by Drude's formula, is 6.80 fs.", "In μΩ cm, the resistivity is 1207 λ_tr over the square of the plasma energy in eV, times 0.95 for how fully 300 K excites the phonons, and times 0.54 for the rest: the current favours the states that scatter least, and the bands change within kT of the Fermi level. With only the temperature and the phonons' excitation changed, as in Ziman's formula, it rises by 0.366% per K at 300 K, and falls to 50.5 μΩ cm at 77 K, where that formula errs high. Half of the resistivity at 77 K comes from phonons under 10.5 meV.", "The mean free path, weighted by the current, is 1.85 nm. That is so short that a real crystal's resistivity would begin to saturate, below this value. A square wire 8 nm wide along b, the best of three directions at right angles, would have 214 μΩ cm, if its walls scatter every electron diffusely. Wires in other directions may differ: in our two tests on cubic metals, they gave up to 7% more in NiAl, and about twice as much in ReO₃.", "By Drude's formula, the resistivity is scaled from the plasma energy on the Fermi surface's mesh to the converged one. The mean free path isn't scaled, and its change with the mesh isn't given. With an eighth of the points on the mesh for the Fermi surface, the resistivity comes out within 1%, and the wire's differs by under 1%. The density of states on the mesh for the Fermi surface is 27% above the converged one, so λ is probably about as much too high. The figure that is given for the states at the Fermi level is the converged one, and not the mesh's. These numbers are from the run at 12, 35 and 141 Å. At q = (0, 0, 0.5), q = (0, 1, 0), q = (0.5, 0.5, 0) and q = (0.5, 0.5, 0.5) in the reciprocal axes of the cell that is given, where a distortion would double the primitive cell, the phonons are merely interpolated, so an instability there could be missed.", "The Fermi level lies on a narrow peak, where the density of states is 46% above its mean over about 0.2 eV either way. The smeared phonons don't feel that peak, and scattering would wash it out, so λ may be too high. Spin fluctuations are left out, and if they are strong here they would add to the resistivity."]}, "run_times": {"this_property": ["r²SCAN single point, 2 runs (10 atoms): 10 s (48 k-points) and 38 s (432 k-points) on 4 vCPUs (Intel Xeon).", "r²SCAN relaxation (10 atoms, 160 k-points, 5 steps): 13 s on 16 vCPUs (Intel Xeon).", "r²SCAN DFPT electron–phonon coupling with its ground state, Boltzmann resistivity and Eliashberg equations, 2 runs (10 atoms, 162 k-points, 6-point q-mesh): 63 min (3,072-point fine k- and q-mesh) and 75 min (10,368-point fine k- and q-mesh) on 60 vCPUs (Intel Xeon).", "Together these used 139 vCPU-hours."]}}